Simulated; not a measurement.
{"formula": "Rb2BaSn2Te4", "space_group": "C2/m", "property": "Mössbauer parameters", "of": {"nucleus": "119Sn"}, "method": {"name": "r²SCAN+rVV10", "program": "dft", "known_error": "In our tests its isomer shifts missed 27 measured ones by 0.12 mm/s on average, and its splittings were typically a quarter off, and too large for tin(II)."}, "notes": ["The parameters are for atoms at rest. Velocities are for the γ ray of 23.87 keV. The splitting has the sign of eQVzz, for the excited level's tabulated quadrupole moment Q of −132 mb (Stone, IAEA, INDC(NDS)-0833, 2021).", "The isomer shift is against CaSnO₃ or SnO₂, from the density at the nucleus by a straight line that is fitted to the measured shifts of 27 sites. How well it ranks similar crystals hasn't been tested.", "Spin–orbit coupling is left out, which can move the gradients at and beside Sn and Te. In our tests it moved some heavy elements' by next to nothing, and Bi's in Bi₂Se₃ by over half.", "The remaining notes are on the crystal's structure and ground state.", "Without spin–orbit coupling, a narrow gap in r²SCAN+rVV10 of a compound of Sb, Te, Hg or Tl can be too wide as well as too narrow."], "structure": {"cell": {"a": 19.092, "b": 4.497, "c": 9.388, "beta": 118.95}, "sites": [["Rb", "4i", 0.1145, 0, 0.542], ["Ba", "2a", 0, 0, 0], ["Sn", "4i", 0.295, 0, 0.9456], ["Te", "4i", 0.2016, 0, 0.2645], ["Te", "4i", 0.4512, 0, 0.2214]], "relaxed_in": "r²SCAN+rVV10", "starting_structure": "a calculated one from the Alexandria database"}, "values": {"sites": {"Sn": {"isomer_shift_mm_per_s": 2.92, "quadrupole_splitting_mm_per_s": 0.71, "Vzz_1e21_V_per_m2": -8.44, "asymmetry": 0.29, "Vzz_axis": "at 38° to its shortest bond (to Te)"}}}, "ground_state": {"method": "r²SCAN+rVV10", "program": "dft", "energy_above_hull_meV_per_atom": 14, "magnetic_order": "none"}, "notes_on_the_results": {"notes": ["By Löwdin's projections, Sn's valence shell holds 1.70 s and 2.17 p electrons, of which the p orbital along the axis of Vzz holds 0.78 electrons, and the two across it 0.69 each on average. These counts move charge from anions to cations, so they compare only between sites with like neighbours, and to about 0.03 electron. In our tests an imbalance of under 0.2 electron followed the gradient poorly. In a few test crystals an s electron was worth about +3.6 mm/s of shift, and a p electron −0.4."]}, "run_times": {"this_property": ["r²SCAN+rVV10 single point with electric field gradients (9 atoms, 120 k-points): 12 s on 16 vCPUs (Intel Xeon).", "r²SCAN+rVV10 single point (9 atoms, 120 k-points): 17 s on 16 vCPUs (Intel Xeon).", "Together these used 7.7 vCPU-minutes."]}}